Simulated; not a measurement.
{"formula": "Sr2ZnP2", "space_group": "Cmc2_1", "property": "point defect", "of": {"defect": "Tb on Sr's site", "site": ["Sr", "4a", 0, 0.0348, 0]}, "method": {"name": "HSE06 supercell at one k-point, with the atoms held where r²SCAN+rVV10 left them after a search in PBEsol, and corrected for its size, with the 4f electrons of Tb held in the core, as many as Tb³⁺ has", "program": "VASP 6.6.1, with our DFT code for the band gap and the permittivities, and pydefect 0.10.1 for the correction", "known_error": "This sort of defect wasn't checked systematically, but donors' levels deeper than 0.1 eV were 0.3 eV from measured ones on average, and anion vacancies' 0.5 eV; any level at which the 4f shell of Tb gains or loses an electron is missing, and so is any charge that needs one."}, "notes": ["Charges from +1 to −1 were calculated, in a supercell of 50 atoms whose images lie 11.1 Å apart. There, at one mean-value k-point, away from Γ, VASP relaxed eleven defect structures with PBEsol, and then, with r²SCAN+rVV10, the best at each charge that the defect held. A relaxation stops, often at its first step in the second functional, once it is predicted to gain under 4 meV more in the first or 8 meV in the second, and that gain is counted. One that runs out of steps may have up to 50 meV left. The size correction (after Kumagai and Oba) uses a static permittivity of 14.3 to 18.2 by axis. Of two sites it is on the one that is lowest at a charge of +1, by 0.56 eV in PBEsol. Its other charges were started only there, and on another site its levels may differ.", "Only the nearest neighbours are listed, so longer bonds may be left out.", "A shallow level's depth isn't the hybrid's own, since the model takes its mass and permittivity from the study in r²SCAN.", "The remaining notes are on the crystal's structure and ground state.", "The gap in r²SCAN+rVV10 is typically 20 to 30% too narrow, by our tests."], "caution": "Some of these results are doubtful; see the notes after them.", "structure": {"cell": {"a": 4.197, "b": 16.093, "c": 7.395}, "sites": [["Sr", "4a", 0, 0.0348, 0], ["Sr", "4a", 0, 0.2064, 0.3281], ["Zn", "4a", 0, 0.4054, 0.1412], ["P", "4a", 0, 0.165, 0.7215], ["P", "4a", 0, 0.4385, 0.7982]], "relaxed_in": "r²SCAN+rVV10", "starting_structure": "a calculated one from the Alexandria database"}, "values": {"host_band_gap_eV": 1.54, "stable_charges": [1, 0], "transition_levels": [{"charges": "+1/0", "above_valence_band_eV": 1.52, "below_conduction_band_eV": 0.02, "kind": "shallow donor"}]}, "ground_state": {"method": "r²SCAN+rVV10", "program": "our DFT code", "energy_above_hull_meV_per_atom": 0, "magnetic_order": "none"}, "notes_on_the_results": {"notes": ["VASP then ran HSE06 on two of the defect's structures and on the perfect cell, with the atoms held. Those are the states that were stable in r²SCAN or might become so, and the hybrid hasn't tested any other charge. The valence-band top is the perfect cell's highest level, moved by r²SCAN's step from its k-point to the true top, and the gap of 1.5 eV is HSE06's by our DFT code.", "As the Fermi level rises through the gap, the defect's charge goes from +1 to 0. (+1/0) is shallow: no deeper state of its electron was found, and a hydrogen-like model with a calculated band mass of 0.36 free-electron masses binds it by roughly 0.018 eV. No negative state was found to be stable in the gap.", "Counting from the valence-band top, the study from r²SCAN+rVV10's energies, in the same gap, has (+1/0) shallow, about 0.018 eV from the conduction-band bottom by a hydrogen-like model.", "At a charge of +1, it has 5 P at 2.79 to 2.98 Å and 4 Zn at 3.07 to 3.50 Å, where Sr had 5 P at 2.94 to 3.07 Å and 4 Zn at 3.14 to 3.52 Å.", "The 4f electrons of Tb are held in the core, so any band edge, level or trapping that they would bring is left out. At a charge of −1 the extra electrons spread widely from each of the search's usual starting structures that settled in PBEsol, whose conduction band lies too low. So four distorted starting structures were relaxed again at a k-point where that band lies 0.22 eV higher. None gave a settled structure with those electrons localised in the gap. A DX centre isn't ruled out."]}, "run_times": {"this_property": ["Our DFT code, r²SCAN single point, 2 runs (10 atoms): 15 s (160 k-points) and 18 s (48 k-points) on 4 vCPUs (AMD EPYC).", "Our DFT code, r²SCAN single point with band energies, 2 runs (10 atoms, 48 k-points): 11 s (bands at 8 k-points) and 24 s (bands at 66 k-points) on 4 vCPUs (AMD EPYC).", "Our DFT code, HSE06 single point (10 atoms, 80 k-points): 48 s on 16 vCPUs (AMD EPYC).", "Our DFT code, r²SCAN single point with band energies (10 atoms, 80 k-points, bands at 4 k-points): 19 s on 4 vCPUs (Intel Xeon).", "Our DFT code, r²SCAN DFPT Γ-point phonons, permittivity and Born charges with their ground state (10 atoms, 120 k-points, 540-point k-mesh for the density and further k-points of its own for the field's response): 68 s on 16 vCPUs (AMD EPYC).", "pydefect, finite-size charge corrections, 12 runs: 1 to 3 s each on 4 vCPUs, summing to 25 s.", "Its runs, timed or not, include those on the perfect crystal, and the semilocal search for the defect's structures."]}}